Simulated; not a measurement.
{"formula": "Sc5P3", "space_group": "P6_3/mcm", "property": "optical response and colour of a metal", "method": {"name": "r²SCAN", "program": "dft", "known_error": "In our tests on 21 metals, its reflectance near 633 nm missed the measured one by 4 percentage points in the median, but by 19 to 28 in copper, TiN and AuAl₂, and in an earlier test by 38 in VN."}, "notes": ["The spectrum is that of independent particles, without local fields or spin–orbit coupling. The free electrons' damping isn't calculated, but taken as 0.1 eV. The transitions between bands are smeared by 0.1 eV, and their lifetimes, which would smooth peaks and dips, are left out.", "A reflectance is a flat surface's at normal incidence, and the colour is that of its mirror reflection in daylight. They and ε are means over polarisations. The film is free-standing and has that mean ε, and the sunlight is AM1.5G. The sphere is far smaller than the wavelength, and a value for a range is a mean over photon energy. The dip is the lowest clear local minimum from 390 to 750 nm, and its place is only rough.", "These are the figures of the magnetic order that is given, and can change much with that order. The plasma energy and colour can be far off if the moments are false.", "The lowest plasmon is taken as the first energy at which ε₁ rises through zero with an ε₂ under 2, or under 5 if that zero is sharp. The strongest peak of energy loss can lie far higher. Over 8 eV ε₁ often grazes zero, so the plasmon can be many eV wide, and another zero could have counted. Its energy hasn't been tested against measurement."], "caution": "The crystal's structure or ground state is in some doubt; see the notes after the results.", "values": {"unscreened_plasma_energy_of_free_electrons_eV": 2.48, "least_unscreened_plasma_energy_over_polarisations_eV": 2.08, "polarisation_of_plasmon_and_onset": "along c", "lowest_plasmon_eV": 17.32, "interband_onset_eV": null, "reflectance_percent": {"450 nm": 36, "550 nm": 34, "633 nm": 43, "650 nm": 45}, "permittivity_at_633_nm": {"ε1": 0.39, "ε2": 11}, "dip_in_reflectance": {"wavelength_nm": 500, "reflectance_percent": 31}, "interband_ε2": {"0.5 eV": 42, "0.75 eV": 34, "1 eV": 24, "1.25 eV": 17, "1.5 eV": 16, "2 eV": 10, "3 eV": 8.8, "5 eV": 8.5}, "colour_CIELAB": {"L*": 66, "a*": 8, "b*": 2, "C*": 8}, "sunlight_absorbed_by_an_opaque_piece_percent": 53, "daylight_through_a_10_nm_film_percent": 45, "width_of_hyperbolic_range_eV": 0.0, "absorption_of_a_small_sphere_in_water_um2_per_um3": {"400 to 700 nm": 17, "700 to 1350 nm": 7.8}, "mean_interband_ε2_from_800_to_2500_nm": 25}, "structure": {"cell": {"a": 7.72, "c": 5.572}, "sites": [["Sc", "4d", "1/3", "2/3", 0], ["Sc", "6g", 0.2516, 0, 0.25], ["P", "6g", 0.616, 0, 0.25]], "relaxed_in": "r²SCAN", "starting_structure": "a calculated one, made by putting other elements into a structure from the Materials Project or the Crystallography Open Database and relaxing it with the learned potential PET-OMat"}, "ground_state": {"method": "r²SCAN", "program": "dft", "energy_above_hull_meV_per_atom": 18, "magnetic_order": "antiferromagnetic", "kind_of_order_is_decided_in_this_method": false}, "notes_on_the_results": {"notes": ["The free electrons' plasma energy is 2.48 eV (2.1 across c and 3.1 along c). The plasmon is given for light polarised along c, where the crystal conducts best. That polarisation's ε₁ first rises through zero at 1.04 eV, but with an ε₂ of 15 that is too damped to count as a plasmon. The lowest zero that is sharp, or has little loss, is the plasmon at 17.32 eV.", "Up to 8 eV, the mean ε₂ of the transitions between bands has a local peak of 12 at 3.5 eV. For light polarised along c, the ε₂ of the transitions between bands is already over 1 at 0.3 eV, the lowest energy that is looked at, so no onset is given. A clear window, in which it stays under 1 just above the plasmon, is looked for only where the plasmon lies under 5 eV.", "At 633 nm, by axis, ε is −0.33 + 10i across c and 1.8 + 12i along c.", "Between 0.5 and 5 eV, a small sphere of it in water absorbs with its most prominent peak at 2.21 eV, where its cross-section for each volume is 19 μm² per μm³ and ε is 1.3 + 8.9i for the polarisation that absorbs most. By 5 eV that cross-section has risen further, to 48. The sphere's plasmon needs ε₁ near −3.5 and a small ε₂.", "From 3.90 eV to 5.60 eV, ε₁ is negative for one polarisation and positive for another, and that is the widest of several such stretches. But to count as hyperbolic it has to be larger in size than ε₂ in both, and no such range is 0.05 eV wide. Within that stretch it comes nearest at 4.28 eV, where ε is 4.0 + 9.1i across c and −3.5 + 11i along c.", "The remaining notes are on the crystal's structure and ground state.", "Another structure of this formula, one built by analogy with a form of Sc₅As₃, in space group Pnma, lies 9 meV per atom below the crystal.", "The magnetic order is undecided, since the lowest states are too close to rank with confidence. DFT often gives a metal weak moments that the real one lacks, so this one's may not be real."]}, "run_times": {"this_property": ["r²SCAN single point with independent-particle optics (16 atoms, 441 k-points, 135 empty bands, k·p interpolation between the k-points, spin-polarised): 51 min on 16 vCPUs (AMD EPYC)."]}}